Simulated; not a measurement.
{"formula": "CeRu2Si2", "space_group": "I4/mmm", "property": "the elastic constants, and the bulk, shear and Young's moduli", "method": {"name": "small strains, starting from the crystal as relaxed in PBE+D3", "program": "our DFT code", "run_in": "PBE+D3", "as_run": ["Our DFT code strained the relaxed crystal, in PBE+D3."], "in_general": "The cell is strained slightly along each independent direction, its atoms are relaxed, and the elastic constants are read from the stresses, in the ground state's own method and magnetic order. The moduli are Hill's means for a dense polycrystal at 0 K. They say how a perfect crystal gives at first, and nothing of when it yields or breaks. Our DFT code, VASP or ABINIT gives the forces and stresses, and our own scripts fit the constants to them. Outside our DFT code they also relax the atoms, and they correct VASP's stress for its cutoff."}, "notes": ["Our DFT code strained the relaxed crystal, in PBE+D3."], "caution": "Some of these results are doubtful; see the notes after them.", "structure": {"cell": {"a": 4.158, "c": 9.576}, "sites": [["Ce", "2a", 0, 0, 0], ["Ru", "4d", 0, 0.5, 0.25], ["Si", "4e", 0, 0, 0.3697]], "relaxed_in": "PBE+D3", "starting_structure": "a measured one from the Crystallography Open Database"}, "values": {"bulk_modulus_in_GPa": null, "shear_modulus_in_GPa": null, "Young's_modulus_in_GPa": null}, "notes_on_the_results": {"notes": ["Stiffness: no reliable result. A strained cell lies 1.1 meV per atom lower than it would if its stress were linear in the strain, so the stresses give no reliable elastic constants. That can happen where a strain lets an open shell's orbitals or spins settle into another state, or where the crystal is near an instability.", "A linear fit to the stresses all the same gives, in GPa, C₁₁ = 250, C₁₂ = 148, C₁₃ = 100, C₃₃ = 252, C₄₄ = 77.8, C₆₆ = 123 (atoms relaxed under strains of about 2%, x along a and y in the plane of a and b). Hill's mean of those gives a bulk modulus of 160 GPa and a shear modulus of 79.4 GPa. These numbers may be far off, and don't count as results."]}, "run_times": {"this_calculation": ["Our DFT code, PBE+D3 relaxation in a fixed cell for the elastic constants, 8 runs (10 atoms, 1,792 k-points, spin-polarised): from 20 s (1 step) to 2.6 min (4 steps) on 16 vCPUs (AMD EPYC), summing to 12 min."]}}